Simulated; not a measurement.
{"guest": "Cl", "face": "NbSi₂(10-12)", "about": "Cl on the face and between the atoms under it. That bears on whether it gathers at the face of a growing film of NbSi2, or is buried in it. The face was cut from the crystal with a = 4.81, c = 6.61 Å, with Si outermost.", "coverage": "1 Cl atom in the cell, or 1.0 on each nm²", "method": "Plane-wave PAW DFT in VASP 6.6.1, with its usual datasets at 450 eV. rev-vdW-DF2 made the structures, from the proposals of the learned potential PET-MAD. RPBE, BEEF-vdW and r²SCAN+rVV10 are single points on those, with all lengths scaled to each one's own lattice. The face is an ideal one, in a small cell with no other defect, and energies are electronic unless they say otherwise. The slab is Nb24Si52, 10.2 Å thick with its lowest 24 atoms held, in a cell of 1.02 nm² by 23.9 Å. Its k-mesh is 2×2 shifted for structures and 4×3 shifted for energies, which are extrapolated from a Gaussian smearing of 0.2 eV, and have a dipole correction. The slab's runs have no spin, and each state was tested for a magnet from one start in rev-vdW-DF2. As the clean slab relaxed, an atom moved by 0.39 Å from the ideal cut. Against rev-vdW-DF2's, lengths are +0.5% in RPBE, +0.0% in BEEF-vdW, -0.4% in r²SCAN+rVV10. A depth is measured from the surface that a ball of radius 4 Å traces as it rolls over the film's nuclei. An atom is on the face where that is negative, shallow down to 2.15 Å, and deep from there to 4.3 Å.", "search": "PET-MAD relaxed 224 starts of the atom, on the face and under it, and found 38 minima that leave the other atoms on their sites. DFT relaxed the lowest few of each zone, and also started in up to three shallow holes where PET-MAD has no minimum. A zone's state is the lowest that ended there. Any structure in which whole planes of the film had slid was set aside, even if lower, since these values are for the unfaulted film. PET-MAD then tried 96 bands between near minima, and 48 pushes of the atom. A top is the highest saddle that DFT converged on the lowest route that was found between two states, and was followed down on both sides. A route may begin at any site on the face whose depth is less than −0.8 Å, since moves along the face are taken to be easier. A lower state or route may exist, and a hop this near the face needn't have the bulk's barrier. Last, as a test, each buried state with a film atom over 0.6 Å off its clean site was shaken at random, by about 0.08 Å an atom, and relaxed again. One such shake can miss an unstable state.", "known_errors": ["Our check against measurements, mostly quoted ones, had only lone atoms in pure metals, with no halogen and only two on a lattice site. It added the interstitials' zero-point energies. For the deepest H's energy against the enthalpy of solution in the bulk, in 14 cases (H), rev-vdW-DF2 was off by a mean 0.11 eV (24% of their mean size), and by 21% in the changes between them, which met our mark. The first figure is 42% in RPBE, 52% in BEEF-vdW and 23% in r²SCAN+rVV10. For the face's state against the deepest, beside the enthalpy of segregation, in 15 cases (C, S, Si and H), rev-vdW-DF2 was off by a mean 0.29 eV (23% of their mean size), and by 56% in the changes between them, which missed our mark. The first figure is 25% in RPBE, 25% in BEEF-vdW and 30% in r²SCAN+rVV10. Those on a lattice site were off by 0.70 eV (50%) and 0.75 eV (79%), against measurements that we had marked beforehand as weak.", "For the barriers against measured ones, most of which are of diffusion in the bulk and were set beside the inner hop's, in 15 cases (C, H, N and O), rev-vdW-DF2 was off by a mean 0.24 eV (18% of their mean size), and by 34% in the changes between them, which missed our mark. The first figure is 17% in RPBE, 19% in BEEF-vdW and 19% in r²SCAN+rVV10.", "In random samples, the differences between a case's states and tops moved by a mean 0.01 eV (1% of their mean size) and at most 0.10 eV, in 174 cases, with two more k-points each way in rev-vdW-DF2. Lone atoms' formation energies then moved by a mean 0.01 eV (1% of their mean size) and at most 0.14 eV, in 171 cases. The Bader charges' grid wasn't tested.", "Our DFT code, a second code with its own datasets, differed on the energies between states and tops by a mean 0.02 eV (1% of their mean size) and at most 0.14 eV, in 122 cases, and in r²SCAN+rVV10 by a mean 0.02 eV (1% of their mean size) and at most 0.15 eV, in 122 cases. It didn't repeat the formation energies.", "On lattice sites, a larger slab moved those differences in rev-vdW-DF2 by a mean 0.11 eV (13% of their mean size) and at most 0.53 eV, in 18 cases, and the formation energies by a mean 0.09 eV (5% of their mean size) and at most 0.59 eV, in 20 cases.", "Between the atoms, a larger slab moved those differences in rev-vdW-DF2 by a mean 0.08 eV (4% of their mean size) and at most 0.37 eV, in 9 cases, and the formation energies by a mean 0.05 eV (4% of their mean size) and at most 0.20 eV, in 9 cases.", "With three times the starts, on the same potential, 1 of 119 states and 1 of 15 tops were new or over 0.05 eV lower."], "states": {"on the face": {"formation_energy_eV": {"from": "HCl less ½ H2, in the gas", "rev-vdW-DF2": -1.44, "RPBE": -0.85, "BEEF-vdW": -1.21, "r²SCAN+rVV10": -1.42, "range": "0.59 eV, 48% of their mean size", "signs": "agree"}, "in_rev-vdW-DF2": {"depth_Å": -2.03, "height_over_the_clean_face's_outermost_atoms_Å": 0.57, "nearest_neighbours_Å": {"Nb": [2.51, 2.62], "Si": [2.66]}, "bader_charge_e": -0.63, "largest_move_of_a_film_atom_Å": 1.37, "strain_energy_of_the_film_without_its_guests_on_the_structures_mesh_eV": 0.79, "wavenumbers_cm-1": "122 179 222", "it_and_its_neighbours_Å": "Cl 0.00 0.00 0.57; Nb -1.03 1.49 -1.17; Nb 0.21 -1.58 -1.51; Si 2.55 -0.34 -0.10"}}, "shallow": {"formation_energy_eV": {"from": "HCl less ½ H2, in the gas", "rev-vdW-DF2": 5.08, "RPBE": 5.8, "BEEF-vdW": 5.64, "r²SCAN+rVV10": 5.58, "range": "0.72 eV, 13% of their mean size", "signs": "agree"}, "energy_over_that_on_the_face_eV": {"rev-vdW-DF2": 6.52, "RPBE": 6.66, "BEEF-vdW": 6.84, "r²SCAN+rVV10": 6.99, "range": "0.47 eV, 7% of their mean size", "signs": "agree"}, "in_rev-vdW-DF2": {"depth_Å": 1.17, "height_over_the_clean_face's_outermost_atoms_Å": -2.13, "nearest_neighbours_Å": {"Nb": [2.3, 2.5], "Si": [2.33, 2.46, 2.58]}, "bader_charge_e": -0.89, "largest_move_of_a_film_atom_Å": 1.32, "strain_energy_of_the_film_without_its_guests_on_the_structures_mesh_eV": 4.95, "wavenumbers_cm-1": "189 246 394", "it_and_its_neighbours_Å": "Cl 0.00 0.00 -2.13; Nb 1.04 -0.95 -0.31; Si -2.20 0.63 -2.53; Si 0.68 1.96 -3.46; Nb -0.51 2.26 -1.19; Si 0.78 -1.18 -4.28"}}, "deep": {"formation_energy_eV": {"from": "HCl less ½ H2, in the gas", "rev-vdW-DF2": 5.89, "RPBE": 6.6, "BEEF-vdW": 6.42, "r²SCAN+rVV10": 6.41, "range": "0.71 eV, 11% of their mean size", "signs": "agree"}, "energy_over_that_on_the_face_eV": {"rev-vdW-DF2": 7.33, "RPBE": 7.45, "BEEF-vdW": 7.63, "r²SCAN+rVV10": 7.83, "range": "0.50 eV, 7% of their mean size", "signs": "agree"}, "in_rev-vdW-DF2": {"depth_Å": 3.71, "height_over_the_clean_face's_outermost_atoms_Å": -4.27, "nearest_neighbours_Å": {"Si": [2.24, 2.35, 2.69, 2.73], "Nb": [2.3, 2.31]}, "bader_charge_e": -1.04, "largest_move_of_a_film_atom_Å": 0.87, "strain_energy_of_the_film_without_its_guests_on_the_structures_mesh_eV": 3.94, "wavenumbers_cm-1": "199 298 450", "it_and_its_neighbours_Å": "Cl 0.00 0.00 -4.27; Si 0.05 -2.22 -4.48; Nb 0.04 0.67 -6.48; Nb -1.54 0.28 -2.58; Si 1.59 1.70 -4.00; Si 1.14 -0.85 -1.99; Si -2.45 -0.46 -5.39"}}}, "barriers": {"rates": "By transition-state theory for one atom, at kT/h over the highest in free energy of the top and the two states, with no tunnelling or count of equivalent paths. Only that atom vibrates, harmonically and as in rev-vdW-DF2, with modes under 50 cm⁻¹ raised to that. At a top it has the two modes across its own motion.", "°C": [200, 300, 400], "from the face to the shallow state": {"route": "PET-MAD's route has 2 saddles, of which DFT tried the highest 1. DFT tried the tops of 3 routes.", "inward": {"barrier_eV": {"rev-vdW-DF2": 6.69, "RPBE": 6.78, "BEEF-vdW": 6.96, "r²SCAN+rVV10": 7.16, "range": "0.47 eV, 7% of their mean size"}, "rev-vdW-DF2_zero_point_change_to_the_top_eV": 0.0, "rev-vdW-DF2_prefactor_at_300_°C_per_s": "2.5e+12", "log10_rate_constant_per_s": {"rev-vdW-DF2": [-58.8, -46.4, -37.6], "RPBE": [-59.8, -47.2, -38.4], "BEEF-vdW": [-61.7, -48.8, -39.7], "r²SCAN+rVV10": [-63.8, -50.5, -41.2], "range": [5.0, 4.1, 3.6]}}, "outward": {"no_single_barrier_or_rate": "On PET-MAD the route passes a minimum 6.7 eV under this state, at a depth of -2.2 Å, from which it has to climb 0.7 eV. If it is that deep, it would hold the atom, and the top's height wouldn't give the time that this way takes.", "top_over_this_state_eV": {"rev-vdW-DF2": 0.17, "RPBE": 0.12, "BEEF-vdW": 0.11, "r²SCAN+rVV10": 0.16, "range": "0.06 eV, 43% of their mean size"}}, "top_in_rev-vdW-DF2": {"depth_Å": 1.1, "height_over_the_clean_face's_outermost_atoms_Å": -1.77, "nearest_neighbours_Å": {"Nb": [2.3, 2.53], "Si": [2.39, 2.62, 2.75]}, "bader_charge_e": -0.81, "largest_move_of_a_film_atom_Å": 1.77, "strain_energy_of_the_film_without_its_guests_on_the_structures_mesh_eV": 5.65, "wavenumbers_cm-1": "184 300", "it_and_its_neighbours_Å": "Cl 0.00 0.00 -1.77; Nb 1.23 -0.43 0.12; Si -2.15 0.72 -2.54; Nb -0.49 2.41 -1.19; Si 0.74 1.90 -3.41; Si 0.85 -0.97 -4.20"}, "minima_on_its_two_sides_in_rev-vdW-DF2": {"outer": {"is": "on the face", "depth_Å": -2.16, "eV_against_the_top_on_the_structures_mesh": -6.29}, "inner": {"is": "shallow", "depth_Å": 1.17, "eV_against_the_top_on_the_structures_mesh": -0.18}}}, "from the shallow state to the deep state": {"route": "PET-MAD's route has 10 saddles, of which DFT tried the highest 3. DFT tried the tops of 3 routes.", "inward": {"no_single_barrier_or_rate": "In rev-vdW-DF2 on the structures' mesh, the route passes a minimum 6.50 eV under this state, at a depth of -2.0 Å, from which it has to climb 7.84 eV. That minimum would hold the atom, and the top's height wouldn't give the time that this way takes.", "top_over_this_state_eV": {"rev-vdW-DF2": 1.31, "RPBE": 1.29, "BEEF-vdW": 1.39, "r²SCAN+rVV10": 1.26, "range": "0.13 eV, 10% of their mean size"}}, "outward": {"no_single_barrier_or_rate": "In rev-vdW-DF2 on the structures' mesh, the route passes a minimum 7.31 eV under this state, at a depth of -2.0 Å, from which it has to climb 6.50 eV. That minimum would hold the atom, and the top's height wouldn't give the time that this way takes.", "top_over_this_state_eV": {"rev-vdW-DF2": 0.5, "RPBE": 0.5, "BEEF-vdW": 0.61, "r²SCAN+rVV10": 0.42, "range": "0.19 eV, 37% of their mean size"}}, "top_in_rev-vdW-DF2": {"depth_Å": 3.11, "height_over_the_clean_face's_outermost_atoms_Å": -3.3, "nearest_neighbours_Å": {"Si": [2.3, 2.69, 2.78], "Nb": [2.47, 2.56, 2.65, 2.73]}, "bader_charge_e": -0.88, "largest_move_of_a_film_atom_Å": 2.91, "strain_energy_of_the_film_without_its_guests_on_the_structures_mesh_eV": 6.14, "wavenumbers_cm-1": "216 257", "it_and_its_neighbours_Å": "Cl 0.00 0.00 -3.30; Si 1.36 -1.84 -3.20; Nb -1.14 0.51 -1.17; Nb -2.30 0.75 -4.14; Nb 0.09 -0.59 -5.88; Si 0.01 1.98 -5.12; Nb 2.48 0.77 -4.15; Si 1.61 1.82 -1.96"}, "minima_on_its_two_sides_in_rev-vdW-DF2": {"outer": {"is": "with one of the film's atoms moved by over 1.5 Å", "depth_Å": 2.58, "eV_against_the_top_on_the_structures_mesh": -3.9}, "inner": {"is": "with one of the film's atoms moved by over 1.5 Å", "depth_Å": 3.28, "eV_against_the_top_on_the_structures_mesh": -2.35}}}}, "doubts": ["Some of these results are doubtful; see the notes after them."], "notes_on_the_results": {"doubts": ["The state on the face has one of the film's atoms 1.4 Å off its site, so its energy includes that rearrangement.", "The shallow state has one of the film's atoms 1.3 Å off its site, so its energy includes that rearrangement.", "The shallow state isn't the lowest that was found. A structure with one of the film's atoms moved by over 1.5 Å lies 3.15 eV lower, in rev-vdW-DF2 on the structures' mesh, and such structures weren't sought for themselves.", "The deep state isn't the lowest that was found. A structure with one of the film's atoms moved by over 1.5 Å lies 3.65 eV lower, in rev-vdW-DF2 on the structures' mesh, and such structures weren't sought for themselves.", "The top before the shallow state isn't on PET-MAD's lowest route, which gave none in DFT, so it may be too high. DFT found no saddle between the proposed route's minima.", "The top before the shallow state is mainly a motion of other atoms than the one that goes in, so its prefactors are rough.", "The top before the deep state is mainly a motion of other atoms than the one that goes in, so its prefactors are rough."]}, "run_times": ["rev-vdW-DF2 single points on a crystal at several volumes in VASP (9 atoms): 774 s on 16 vCPUs (AMD EPYC).", "RPBE single points on a crystal at several volumes in VASP (9 atoms): 153 s on 16 vCPUs (AMD EPYC).", "BEEF-vdW single points on a crystal at several volumes in VASP (9 atoms): 795 s on 16 vCPUs (AMD EPYC).", "r²SCAN+rVV10 single points on a crystal at several volumes in VASP (9 atoms): 637 s on 16 vCPUs (AMD EPYC).", "a search with the learned potential PET-MAD, 6 runs (76 to 77 atoms): 15 to 7,943 s each on 16 vCPUs (AMD EPYC, Intel Xeon).", "rev-vdW-DF2 relaxation of a slab in VASP, with the learned potential PET-MAD choosing the steps, 25 runs (76 to 77 atoms): 496 to 4,130 s each on 16 vCPUs (AMD EPYC, Intel Xeon).", "rev-vdW-DF2 single point on a slab in VASP, with Bader's charges by critic2, 8 runs (76 to 77 atoms): 550 to 1,025 s each on 16 vCPUs (AMD EPYC, Intel Xeon).", "RPBE, BEEF-vdW and r²SCAN+rVV10 single points on a slab in VASP, 6 runs (76 to 77 atoms): 2,476 to 5,394 s each on 16 vCPUs (AMD EPYC, Intel Xeon).", "rev-vdW-DF2 test for spin in VASP (76 atoms): 903 s on 16 vCPUs (AMD EPYC).", "rev-vdW-DF2 test for spin, force constants of a guest, and single point without it in VASP, 5 runs (77 atoms): 1,267 to 2,175 s each on 16 vCPUs (AMD EPYC).", "rev-vdW-DF2 search for a saddle in VASP, with the learned potential PET-MAD choosing the steps, 8 runs (77 atoms): 1,143 to 2,674 s each on 16 vCPUs (AMD EPYC, Intel Xeon).", "rev-vdW-DF2 relaxations from a saddle's two sides in VASP, with the learned potential PET-MAD choosing the steps, 3 runs (77 atoms): 1,433 to 3,310 s each on 16 vCPUs (AMD EPYC).", "rev-vdW-DF2 band between two minima in VASP, with the learned potential PET-MAD choosing the steps, 2 runs (77 atoms): 1,079 to 10,927 s each on 32 vCPUs (AMD EPYC, Intel Xeon).", "rev-vdW-DF2 relaxation of a molecule, and its single points in four functionals, in VASP, 2 runs (2 atoms): 132 to 182 s each on 16 vCPUs (AMD EPYC)."]}